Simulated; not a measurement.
{"property": "migration barrier of a dopant or an impurity", "host": "Nb", "host_structure": "bcc", "guest": "V", "defect": "V on a site of Nb, paired with a vacancy of Nb", "definition": "The highest point of the lowest path that was found on which the guest can travel without end in at least one direction, counted from the defect's lowest form (a form is a relaxed local minimum). As for diffusion in equilibrium, the path needn't pass through that form, though a guest that starts there has to get out of it first. Only paths on which the vacancy stays within 4.7 Å of the guest's site count, so the path has any way that the vacancy needs round the guest as well as their exchange. It leaves out the energy to form the vacancy.", "method": "Plane-wave PAW DFT in our DFT code, on the host's r²SCAN lattice, with the supercell fixed and all atoms free. Forms were relaxed from many starts and joined by climbing-image elastic bands, in r²SCAN at 420 eV, in 128 sites with 2×2×2 k-points. In all it took 9 relaxations and 9 bands in r²SCAN. r²SCAN's barrier is from single points on the deciding structures, at 520 eV with 4×4×4 k-points. The moments were free, from one start in which none was reversed. There is no zero-point, thermal, spin–orbit or added dispersion term.", "known_errors": "r²SCAN missed 10 measured activation energies of solutes in Cu and Al by 0.23 eV on average (at worst 0.56 too low). No other host was checked. The search can miss a lower form or path. A second one, with other random starts and twice the effort, moved 3 of 97 barriers by over 0.1 eV. VASP, on the same structures, came within 0.02 eV of 18 r²SCAN barriers of closed-shell defects in hosts with a gap, on average, and 0.11 at worst.", "migration_barrier_eV": {"r2SCAN": 0.85}, "r2SCAN_barrier_is_for_travel": "in all three dimensions", "highest_hop_in_which_the_guest_moves": {"top_over_the_lowest_form_eV": {"r2SCAN": 0.85}, "top_over_its_own_lower_end_in_r2SCAN_as_relaxed_eV": 0.67}, "diffusion_by_thermal_vacancies": {"about": "The activation energy is the formation energy, less the binding (positive if they attract), plus the migration barrier, all in r²SCAN.", "r2SCAN_vacancy_formation_eV": 2.82, "r2SCAN_binding_of_the_lowest_pair_eV": 0.16, "r2SCAN_activation_energy_eV": 3.51}, "directions": {"about": "These are r²SCAN's as relaxed, and those by extent count from form A. Directions and planes are in the conventional cell, and stand for their equivalents, which together may span more dimensions than one path does. All but the lowest had a lighter search, and so are upper bounds.", "r2SCAN_barriers_by_extent_of_travel_eV": {"in all three dimensions": 0.88}}, "path": {"about": "Structures and energies here are r²SCAN's as relaxed, before the final single points, and energies count from form A. A letter stands for all of a form's copies by symmetry, and a hop may be taken either way. Up to five of the lowest forms are listed, with those on the path. Other atoms than those named may lie well off their sites.", "forms": {"A": {"r2SCAN_energy_eV": 0.0, "is": "V on a site of Nb, with a site of Nb empty 3.3 Å from its own. Nearest to the guest are 8 Nb at 2.76 to 2.84 Å and 5 Nb at 3.16 to 3.25 Å."}, "B": {"r2SCAN_energy_eV": 0.19, "is": "V on a site of Nb, with a site of Nb empty 4.7 Å from its own. Nearest to the guest are 8 Nb at 2.82 to 2.85 Å and 6 Nb at 3.25 to 3.31 Å."}, "C": {"r2SCAN_energy_eV": 0.21, "is": "V on a site of Nb, with a site of Nb empty 2.9 Å from its own. Nearest to the guest are 7 Nb at 2.79 to 2.86 Å and 6 Nb at 3.17 to 3.28 Å."}}, "hops": [{"hop": 1, "between": ["C", "A"], "largest_moves": "Nb by 2.5 Å", "r2SCAN_energies_along_it_eV": [0.21, 0.24, 0.4, 0.54, 0.28, 0.05, 0.0]}, {"hop": 2, "between": ["C", "C"], "largest_moves": "V by 2.9 Å", "r2SCAN_energies_along_it_eV": [0.21, 0.24, 0.39, 0.77, 0.88, 0.77, 0.39, 0.24, 0.21], "is_the_highest": true}], "a_sequence_of_hops_that_repeats": [1, 2, 1], "at_the_highest_saddle": "Nearest to the guest are 6 Nb at 2.80 Å and at least 6 Nb at 3.46 to 3.47 Å."}, "r2SCAN_as_relaxed_by_sites_in_the_supercell_eV": {"128": 0.88}, "structures": {"about": "The cells are the host's r²SCAN ones. The atoms are those within 4.5 Å of the guest, in Å from it, as r²SCAN relaxed them. The saddle needn't lie beside the lowest form.", "space_group": "Im-3m (229)", "conventional_cell_ang": [[3.303, 0.0, 0.0], [0.0, 3.303, 0.0], [0.0, 0.0, 3.303]], "supercell_ang": [[0.0, 13.213, 0.0], [13.213, 0.0, 0.0], [0.0, 0.0, -13.213]], "lowest_form": ["V 0.00 0.00 0.00", "Nb -1.49 1.64 1.64", "Nb -1.49 -1.65 1.64", "Nb -1.49 1.64 -1.65", "Nb -1.49 -1.65 -1.65", "Nb 1.84 -1.53 1.53", "Nb 1.84 1.52 -1.53", "Nb 1.85 -1.53 -1.53", "Nb 1.85 1.53 1.52", "Nb -3.16 0.00 0.00", "Nb 0.14 0.00 3.25", "Nb 0.14 3.25 0.00", "Nb 0.14 -3.25 0.00", "Nb 0.14 0.00 -3.25"], "highest_saddle": ["V 0.00 0.00 0.00", "Nb -2.55 0.82 -0.82", "Nb -0.82 -0.82 -2.55", "Nb 2.55 -0.82 0.82", "Nb 0.82 0.82 2.55", "Nb -0.82 2.55 0.82", "Nb 0.82 -2.55 -0.82", "Nb -0.87 2.37 -2.37", "Nb -2.37 -2.37 -0.86", "Nb 0.87 -2.37 2.37", "Nb 2.37 2.37 0.87", "Nb -2.37 0.87 2.37", "Nb 2.37 -0.87 -2.37", "Nb 2.29 2.29 -2.29", "Nb -2.29 -2.29 2.29", "Nb 0.76 4.13 -0.76", "Nb -0.76 -4.13 0.76", "Nb 0.76 0.76 -4.13", "Nb -0.76 -0.76 4.13", "Nb -4.13 -0.76 0.76", "Nb 4.13 0.76 -0.76"]}, "warnings_in_any_run_including_those_set_aside": {"cutoff_below_recommended": "The cutoff of 420 eV is below the recommended 500 eV.", "neb_electronic_states": "The barrier may be based on energies from two different electronic states."}, "run_times": ["a stretch of the search, which is many r²SCAN relaxations and elastic bands, in our DFT code, 3 runs (127 atoms): 4,134 to 7,466 s each on 32 vCPUs (AMD EPYC).", "r²SCAN single point, at the higher cutoff and on the finer mesh, in our DFT code, 8 runs (127 atoms): 581 to 1,697 s each on 32 vCPUs (AMD EPYC, Intel Xeon).", "r²SCAN relaxation and single point of a cell without the pair, in our DFT code, 2 runs (127 to 128 atoms): 572 to 763 s each on 16 vCPUs (AMD EPYC).", "r²SCAN relaxation and single point of a cell without the pair, in our DFT code, 2 runs (128 atoms): 983 to 1,815 s each on 32 vCPUs (AMD EPYC, Intel Xeon)."]}